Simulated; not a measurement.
{"formula": "K2Ru(NO)(NO2)2Cl3", "space_group": "P2_1/m", "property": "electric field gradients and quadrupole couplings", "method": {"name": "r²SCAN", "program": "dft", "known_error": "In our tests on 74 crystals, 83 quadrupole couplings of various elements lay typically 10% from the measured ones, and within 25% four times in five, though small ones can be far off."}, "notes": ["The gradients are for atoms at rest. Vzz is the tensor's principal value of largest size. A coupling is the size of eQVzz/h, for the isotope's tabulated quadrupole moment Q (Stone, IAEA, INDC(NDS)-0833, 2021). A site's number counts its element's sites in the structure's order.", "The remaining notes are on the crystal's structure and ground state.", "The gap in r²SCAN is typically 20 to 30% too narrow, by our tests."], "caution": "Some of these results are doubtful; see the notes after them.", "values": {"sites": {"K1": {"Vzz_1e21_V_per_m2": 1.51, "asymmetry": 0.23, "isotope": "39K", "quadrupole_coupling_size_MHz": 2.2, "highest_NQR_line_MHz": 1.11}, "K2": {"Vzz_1e21_V_per_m2": 0.87, "asymmetry": 0.87, "isotope": "39K", "quadrupole_coupling_size_MHz": 1.27, "highest_NQR_line_MHz": 0.713}, "Ru": {"Vzz_1e21_V_per_m2": 3.06, "asymmetry": 0.17, "isotope": "101Ru", "quadrupole_coupling_size_MHz": 34.1, "highest_NQR_line_MHz": 10.2}, "N1": {"Vzz_1e21_V_per_m2": -2.99, "asymmetry": 0.09, "isotope": "14N", "quadrupole_coupling_size_MHz": 1.48, "highest_NQR_line_MHz": 1.14}, "N2": {"Vzz_1e21_V_per_m2": -6.4, "asymmetry": 0.21, "isotope": "14N", "quadrupole_coupling_size_MHz": 3.16, "highest_NQR_line_MHz": 2.54}, "Cl1": {"Vzz_1e21_V_per_m2": 15.5, "asymmetry": 0.13, "Vzz_axis": "towards a neighbouring Ru", "isotope": "35Cl", "quadrupole_coupling_size_MHz": 30.6, "highest_NQR_line_MHz": 15.3}, "Cl2": {"Vzz_1e21_V_per_m2": 17.0, "asymmetry": 0.04, "Vzz_axis": "towards a neighbouring Ru", "isotope": "35Cl", "quadrupole_coupling_size_MHz": 33.6, "highest_NQR_line_MHz": 16.8}, "O1": {"Vzz_1e21_V_per_m2": 7.91, "asymmetry": 0.03, "isotope": "17O", "quadrupole_coupling_size_MHz": 4.9, "highest_NQR_line_MHz": 1.47}, "O2": {"Vzz_1e21_V_per_m2": -20.5, "asymmetry": 0.63, "isotope": "17O", "quadrupole_coupling_size_MHz": 12.7, "highest_NQR_line_MHz": 3.56}, "O3": {"Vzz_1e21_V_per_m2": -20.2, "asymmetry": 0.75, "isotope": "17O", "quadrupole_coupling_size_MHz": 12.5, "highest_NQR_line_MHz": 3.46}}}, "structure": {"cell": {"a": 6.897, "b": 7.653, "c": 10.322, "beta": 102.59}, "sites": [["K", "2e", 0.1047, 0.25, 0.1308], ["K", "2e", 0.7152, 0.25, 0.469], ["Ru", "2e", 0.385, 0.25, 0.7642], ["N", "2e", 0.5014, 0.25, 0.9311], ["N", "4f", 0.1953, 0.0565, 0.803], ["Cl", "2e", 0.208, 0.25, 0.5441], ["Cl", "4f", 0.4, 0.5258, 0.294], ["O", "2e", 0.5629, 0.25, 0.0434], ["O", "4f", 0.1304, 0.5561, 0.7206], ["O", "4f", 0.1542, 0.0526, 0.9141]], "relaxed_in": "r²SCAN", "starting_structure": "a measured one from the Crystallography Open Database"}, "ground_state": {"method": "r²SCAN", "program": "dft", "energy_above_hull_meV_per_atom": 37, "magnetic_order": "none"}, "notes_on_the_results": {"notes": ["By Löwdin's projections, Cl1's p orbital along the axis of Vzz holds 1.66 electrons, and the two across it 1.92 each on average; Cl2's p orbital along the axis of Vzz holds 1.67 electrons, and the two across it 1.96 each on average. These counts move charge from anions to cations, so they compare only between sites with like neighbours, and to about 0.03 electron. In our tests such counts followed large changes of a gradient, but not always those of about 10%.", "Where the asymmetry is near 1, Vzz's sign and axis say little.", "The remaining notes are on the crystal's structure and ground state.", "The crystal's relaxation began in space group P-1 with 28 atoms in the primitive cell, and ended within 0.03 Å of the higher symmetry of space group P2_1/m."]}, "run_times": {"this_property": ["r²SCAN single point with electric field gradients (28 atoms, 80 k-points): 18 s on 16 vCPUs (AMD EPYC).", "r²SCAN single point (28 atoms, 80 k-points): 32 s on 16 vCPUs (AMD EPYC).", "Together these used 13 vCPU-minutes."]}}